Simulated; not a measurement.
{"series": "The ions of WSₙ, in the gas", "what_changes": "the number of S ligands, n", "about": "These values are gathered from the members' own records, and the series may have further members that aren't given here. A pair of members is compared in the methods that have both. The methods disagree on it if two put it in opposite orders, each by more than any stated margin, and it's otherwise too close to tell if one is within that margin. Signs are counted likewise. A percentage is null where the mean size is within the margin. Agreement between methods doesn't show that they're right.", "quantities": [{"quantity": "the vertical ionisation energy, in eV", "methods_and_checks": ["Single points in PySCF, in a triple-zeta basis with diffuse functions (quadruple zeta for CCSD(T)), on ωB97X-D3(BJ) structures, with a shared spin–orbit shift and, unless the value is vertical, zero-point energy. A member may never have been made. The check that follows covers only the members that are marked as within it. On 24 measured vertical ionisation energies of transition metals' compounds (d⁰ and d¹⁰ halides and oxides, metallocenes and two carbonyls), ωB97M-V is off by a mean of 0.22 eV (2.3%), which passes the limit of 5% that was set beforehand, as do its trends."], "members": [{"member": "WS", "note": "The methods disagree on the spin of WS: the quintet is lower in PBE0-D3(BJ) and r²SCAN-D4, by up to 0.31 eV. The relaxed WS is taken as the triplet in every method. The methods disagree on the spin of WS: the singlet is lower in r²SCAN-D4, by up to 0.03 eV. The relaxed WS is taken as the triplet in every method. Its own record has more doubts.", "ωB97M-V": 7.65, "PBE0-D3(BJ)": 7.3, "r²SCAN-D4": 7.15, "B2GP-PLYP-D3(BJ)": 7.54, "CCSD(T)": 7.54}, {"member": "WS2", "note": "In the reference determinant of CCSD(T), WS2⁺ at the neutral's structure is a mixture of spins (⟨S²⟩ is 0.97, against 0.75 for a pure doublet), which makes CCSD(T) and B2GP-PLYP-D3(BJ) less sure. The singlet of WS2 lies too close to its triplet to be sure of its spin.", "ωB97M-V": 8.29, "PBE0-D3(BJ)": 8.25, "r²SCAN-D4": 8.23, "B2GP-PLYP-D3(BJ)": 8.37, "CCSD(T)": 8.04}, {"member": "WS3", "note": "In the reference determinant of B2GP-PLYP-D3(BJ), WS3⁺ at the neutral's structure is a mixture of spins (⟨S²⟩ is 1.02, against 0.75 for a pure doublet), which makes B2GP-PLYP-D3(BJ) less sure.", "ωB97M-V": 8.93, "PBE0-D3(BJ)": 8.83, "r²SCAN-D4": 8.76, "B2GP-PLYP-D3(BJ)": 9.05, "CCSD(T)": 8.9}], "agreement": {"margin": 0.05, "all methods": {"on_each_member's_sign": {"agree": 3, "disagree": 0}, "on_each_pair's_order": {"agree": 3, "disagree": 0}}, "PBE0-D3(BJ) against ωB97M-V": {"on_each_member's_sign": {"agree": 3, "disagree": 0}, "on_each_pair's_order": {"agree": 3, "disagree": 0}, "mean_difference": -0.163, "mean_absolute_difference_as_percent_of_the_mean_size": 2.0, "mean_absolute_difference_in_changes_between_members_as_percent_of_their_mean_size": 24.2}, "r²SCAN-D4 against ωB97M-V": {"on_each_member's_sign": {"agree": 3, "disagree": 0}, "on_each_pair's_order": {"agree": 3, "disagree": 0}, "mean_difference": -0.243, "mean_absolute_difference_as_percent_of_the_mean_size": 2.9, "mean_absolute_difference_in_changes_between_members_as_percent_of_their_mean_size": 34.4}, "B2GP-PLYP-D3(BJ) against ωB97M-V": {"on_each_member's_sign": {"agree": 3, "disagree": 0}, "on_each_pair's_order": {"agree": 3, "disagree": 0}, "mean_difference": 0.03, "mean_absolute_difference_as_percent_of_the_mean_size": 1.2, "mean_absolute_difference_in_changes_between_members_as_percent_of_their_mean_size": 18.0}, "CCSD(T) against ωB97M-V": {"on_each_member's_sign": {"agree": 3, "disagree": 0}, "on_each_pair's_order": {"agree": 3, "disagree": 0}, "mean_difference": -0.13, "mean_absolute_difference_as_percent_of_the_mean_size": 1.6, "mean_absolute_difference_in_changes_between_members_as_percent_of_their_mean_size": 17.2}}}, {"quantity": "the adiabatic ionisation energy, in eV", "methods_and_checks": ["Single points in PySCF, in a triple-zeta basis with diffuse functions (quadruple zeta for CCSD(T)), on ωB97X-D3(BJ) structures, with a shared spin–orbit shift and, unless the value is vertical, zero-point energy. A member may never have been made. Each ion has the lowest form that any start reached. Other isomers weren't searched for, and may lie lower. The check that follows covers only the members that are marked as within it. On 23 measured adiabatic ionisation energies of transition metals' compounds (small oxides, carbonyls, Cp compounds and three monofluorides), ωB97M-V is off by a mean of 0.22 eV (2.9%), which passes the limit of 5% that was set beforehand, as do its trends."], "members": [{"member": "WS", "note": "The methods disagree on the spin of WS: the quintet is lower in PBE0-D3(BJ) and r²SCAN-D4, by up to 0.31 eV. The relaxed WS is taken as the triplet in every method. The methods disagree on the spin of WS: the singlet is lower in r²SCAN-D4, by up to 0.03 eV. The relaxed WS is taken as the triplet in every method. Its own record has more doubts.", "ωB97M-V": 7.64, "PBE0-D3(BJ)": 7.3, "r²SCAN-D4": 7.15, "B2GP-PLYP-D3(BJ)": 7.52, "CCSD(T)": 7.55}, {"member": "WS2", "note": "The singlet of WS2 lies too close to its triplet to be sure of its spin. In the reference determinant of B2GP-PLYP-D3(BJ), WS2⁺ is a mixture of spins (⟨S²⟩ is 1.10, against 0.75 for a pure doublet), which makes B2GP-PLYP-D3(BJ) less sure.", "ωB97M-V": 8.11, "PBE0-D3(BJ)": 8.09, "r²SCAN-D4": 8.09, "B2GP-PLYP-D3(BJ)": 8.01, "CCSD(T)": 7.92}, {"member": "WS3", "note": "In the reference determinant of B2GP-PLYP-D3(BJ), WS3⁺ is a mixture of spins (⟨S²⟩ is 0.97, against 0.75 for a pure doublet), which makes B2GP-PLYP-D3(BJ) less sure.", "ωB97M-V": 8.79, "PBE0-D3(BJ)": 8.68, "r²SCAN-D4": 8.63, "B2GP-PLYP-D3(BJ)": 8.84, "CCSD(T)": 8.77}], "agreement": {"margin": 0.05, "all methods": {"on_each_member's_sign": {"agree": 3, "disagree": 0}, "on_each_pair's_order": {"agree": 3, "disagree": 0}}, "PBE0-D3(BJ) against ωB97M-V": {"on_each_member's_sign": {"agree": 3, "disagree": 0}, "on_each_pair's_order": {"agree": 3, "disagree": 0}, "mean_difference": -0.157, "mean_absolute_difference_as_percent_of_the_mean_size": 1.9, "mean_absolute_difference_in_changes_between_members_as_percent_of_their_mean_size": 27.8}, "r²SCAN-D4 against ωB97M-V": {"on_each_member's_sign": {"agree": 3, "disagree": 0}, "on_each_pair's_order": {"agree": 3, "disagree": 0}, "mean_difference": -0.223, "mean_absolute_difference_as_percent_of_the_mean_size": 2.7, "mean_absolute_difference_in_changes_between_members_as_percent_of_their_mean_size": 40.9}, "B2GP-PLYP-D3(BJ) against ωB97M-V": {"on_each_member's_sign": {"agree": 3, "disagree": 0}, "on_each_pair's_order": {"agree": 3, "disagree": 0}, "mean_difference": -0.0567, "mean_absolute_difference_as_percent_of_the_mean_size": 1.1, "mean_absolute_difference_in_changes_between_members_as_percent_of_their_mean_size": 14.8}, "CCSD(T) against ωB97M-V": {"on_each_member's_sign": {"agree": 3, "disagree": 0}, "on_each_pair's_order": {"agree": 3, "disagree": 0}, "mean_difference": -0.1, "mean_absolute_difference_as_percent_of_the_mean_size": 1.2, "mean_absolute_difference_in_changes_between_members_as_percent_of_their_mean_size": 14.8}}}, {"quantity": "the adiabatic electron affinity, in eV", "methods_and_checks": ["Single points in PySCF, in a triple-zeta basis with diffuse functions (quadruple zeta for CCSD(T)), on ωB97X-D3(BJ) structures, with a shared spin–orbit shift and, unless the value is vertical, zero-point energy. A member may never have been made. Each ion has the lowest form that any start reached. Other isomers weren't searched for, and may lie lower. The check that follows covers only the members that are marked as within it. On 36 measured adiabatic electron affinities of transition metals' compounds (mostly oxides and carbonyls, with only two halides), ωB97M-V is off by a mean of 0.20 eV (9.8%), which passes the limit of 12% that was set beforehand, as do its trends."], "members": [{"member": "WS", "note": "The methods disagree on the spin of WS: the quintet is lower in PBE0-D3(BJ) and r²SCAN-D4, by up to 0.31 eV. The relaxed WS is taken as the triplet in every method. The methods disagree on the spin of WS: the singlet is lower in r²SCAN-D4, by up to 0.03 eV. The relaxed WS is taken as the triplet in every method. Its own record has more doubts.", "ωB97M-V": 1.6, "PBE0-D3(BJ)": 1.63, "r²SCAN-D4": 1.72, "B2GP-PLYP-D3(BJ)": 1.39, "CCSD(T)": 1.52}, {"member": "WS2", "note": "The singlet of WS2 lies too close to its triplet to be sure of its spin.", "ωB97M-V": 2.59, "PBE0-D3(BJ)": 2.51, "r²SCAN-D4": 2.41, "B2GP-PLYP-D3(BJ)": 2.29, "CCSD(T)": 2.49}, {"member": "WS3", "ωB97M-V": 3.81, "PBE0-D3(BJ)": 3.67, "r²SCAN-D4": 3.66, "B2GP-PLYP-D3(BJ)": 3.37, "CCSD(T)": 3.6}], "agreement": {"margin": 0.05, "all methods": {"on_each_member's_sign": {"agree": 3, "disagree": 0}, "on_each_pair's_order": {"agree": 3, "disagree": 0}}, "PBE0-D3(BJ) against ωB97M-V": {"on_each_member's_sign": {"agree": 3, "disagree": 0}, "on_each_pair's_order": {"agree": 3, "disagree": 0}, "mean_difference": -0.0633, "mean_absolute_difference_as_percent_of_the_mean_size": 3.1, "mean_absolute_difference_in_changes_between_members_as_percent_of_their_mean_size": 7.7}, "r²SCAN-D4 against ωB97M-V": {"on_each_member's_sign": {"agree": 3, "disagree": 0}, "on_each_pair's_order": {"agree": 3, "disagree": 0}, "mean_difference": -0.07, "mean_absolute_difference_as_percent_of_the_mean_size": 5.6, "mean_absolute_difference_in_changes_between_members_as_percent_of_their_mean_size": 13.6}, "B2GP-PLYP-D3(BJ) against ωB97M-V": {"on_each_member's_sign": {"agree": 3, "disagree": 0}, "on_each_pair's_order": {"agree": 3, "disagree": 0}, "mean_difference": -0.317, "mean_absolute_difference_as_percent_of_the_mean_size": 11.9, "mean_absolute_difference_in_changes_between_members_as_percent_of_their_mean_size": 10.4}, "CCSD(T) against ωB97M-V": {"on_each_member's_sign": {"agree": 3, "disagree": 0}, "on_each_pair's_order": {"agree": 3, "disagree": 0}, "mean_difference": -0.13, "mean_absolute_difference_as_percent_of_the_mean_size": 4.9, "mean_absolute_difference_in_changes_between_members_as_percent_of_their_mean_size": 5.9}}}, {"quantity": "the peak of the total cross section for ionisation by electrons, in Å²", "methods_and_checks": ["The binary-encounter-Bethe (BEB) model, on PySCF's Hartree–Fock orbitals with its threshold moved to DFT's ionisation energy, or on G₀W₀'s levels from ωB97X-D3(BJ). Both have core potentials beyond Ne. On 1 measured peak cross section of a transition metal's compound, BEB on Hartree–Fock's levels is off by 0.30 Å² (2.0%), but that is too few to judge."], "members": [{"member": "WS", "note": "The methods disagree on the spin of WS: the quintet is lower in PBE0-D3(BJ) and r²SCAN-D4, by up to 0.31 eV. The relaxed WS is taken as the triplet in every method. The methods disagree on the spin of WS: the singlet is lower in r²SCAN-D4, by up to 0.03 eV. The relaxed WS is taken as the triplet in every method. Its own record has more doubts.", "BEB on Hartree–Fock's levels": 9.01, "BEB on G₀W₀'s levels": 11.1}, {"member": "WS2", "note": "The singlet of WS2 lies too close to its triplet to be sure of its spin.", "BEB on Hartree–Fock's levels": 12.3, "BEB on G₀W₀'s levels": 14.1}, {"member": "WS3", "BEB on Hartree–Fock's levels": 15.6, "BEB on G₀W₀'s levels": 17.6}], "agreement": {"BEB on G₀W₀'s levels against BEB on Hartree–Fock's levels": {"on_each_member's_sign": {"agree": 3, "disagree": 0}, "on_each_pair's_order": {"agree": 3, "disagree": 0}, "mean_difference": 1.96, "mean_absolute_difference_as_percent_of_the_mean_size": 16.0, "mean_absolute_difference_in_changes_between_members_as_percent_of_their_mean_size": 4.4}}}, {"quantity": "the mean static electronic polarisability, in Å³", "methods_and_checks": ["ωB97M-V without its VV10 term, in PySCF, with all electrons in x2c-TZVPPall and diffuse functions. The polarisability is the electronic part alone, from the dipole in small static fields. The check that follows covers only the members that are marked as within it. On 16 measured polarisabilities (of hydrides, halides, three metallocenes and OsO4), ωB97M-V is off by a mean of 0.31 Å³ (3.6%), which passes the limit of 6% that was set beforehand, as do its trends."], "members": [{"member": "WS", "note": "The methods disagree on the spin of WS: the quintet is lower in PBE0-D3(BJ) and r²SCAN-D4, by up to 0.31 eV. The relaxed WS is taken as the triplet in every method. The methods disagree on the spin of WS: the singlet is lower in r²SCAN-D4, by up to 0.03 eV. The relaxed WS is taken as the triplet in every method. Its own record has more doubts.", "ωB97M-V": 13.8}, {"member": "WS2", "note": "The singlet of WS2 lies too close to its triplet to be sure of its spin.", "ωB97M-V": 13.8}, {"member": "WS3", "ωB97M-V": 15.9}]}]}